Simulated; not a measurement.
{"formula": "Ca12Ni6In", "space_group": "Im-3", "property": "orbital make-up of the electronic states", "method": {"name": "r²SCAN, with Löwdin's projections of the states", "program": "our DFT code", "known_error": "In our tests on 61 crystals, our DFT code and VASP agreed within 0.05 eV on a centre and 1 point on a share nine times in ten, but another choice of orbitals often changes a share by 10 to 60% of itself, and typically moves a centre by 0.1 eV, or by 0.3 for an early metal's d and 0.7 for a metal's p."}, "notes": ["Our DFT code projects the states on free atoms' orbitals, made orthogonal by Löwdin's method, and our own script averages over energy, so counts and shares are approximate.", "A shell's centre is the mean energy of the middle 80% of its filled states, over all its element's atoms, and its marks are the means around their 10% and 90% points. Its count includes its share of the bonds, so a formally empty shell has one too.", "Energies are from the Fermi level, and states are counted down to −12 eV, or −17 for In 5s and In 5p. A shell may have gaps between its marks, so its centre is a mean and needn't be a level. Weight in a distant band can pull a mark far out, and the centre too.", "Densities of states are of both spins, and are converged to about 5%, except beside narrow peaks and in dips. Those at the Fermi level are averaged over about 0.1 eV, so beside a steep edge they take in its tail.", "The rest of the states lies in shells that aren't named, such as most elements' outer s, or in no orbital, as between the atoms. Most metals' empty p shells aren't projected on, so their neighbours' counts and shares take in part of that weight.", "The empty d shell of Ca is projected on for the shares, and not for the counts.", "The d shell of Ca is wide enough to take in part of the neighbours' states, so its weight at the Fermi level can be too high.", "These states are calculated without spin–orbit coupling, which would split In 5p.", "The remaining notes are on the crystal's structure and ground state.", "r²SCAN can give a metal moments that are too large, or that the real one lacks, and can choose the wrong order."], "values": {"filled_shells": {"Ni 3d": {"electrons_per_atom": 9.1, "centre_eV": -1.5, "lower_mark_eV": -2.3, "upper_mark_eV": -0.8}, "In 5s": {"electrons_per_atom": 1.7, "centre_eV": -5.08, "lower_mark_eV": -5.7, "upper_mark_eV": -2.3}, "In 5p": {"electrons_per_atom": 3.6, "centre_eV": -1.09, "lower_mark_eV": -2.4, "upper_mark_eV": -0.2}}, "states_at_the_fermi_level_per_eV_per_atom": 0.49, "mean_states_per_eV_per_atom_in_ranges_from_the_fermi_level": {"−1.5 to 0 eV": 1.49, "−0.3 to 0 eV": 0.55, "0 to 0.3 eV": 0.63, "0 to 1.5 eV": 0.69}, "shares_at_the_fermi_level_percent": {"Ca 3d": 39, "Ni 3d": 18, "In 5p": 11, "the rest": 31}, "states_at_the_fermi_level_per_eV_per_atom_of_its_element": {"Ca 3d": 0.3, "Ni 3d": 0.28, "In 5s": 0.013, "In 5p": 1.01}}, "structure": {"cell": {"a": 10.088}, "sites": [["Ca", "24g", 0, 0.1841, 0.3066], ["Ni", "12e", 0.1108, 0, 0.5], ["In", "2a", 0, 0, 0]], "relaxed_in": "r²SCAN", "starting_structure": "a calculated one from the Alexandria database"}, "ground_state": {"method": "r²SCAN", "program": "our DFT code", "energy_above_hull_meV_per_atom": 78, "magnetic_order": "ferromagnetic"}, "notes_on_the_results": {"notes": ["Within 1.5 eV of the Fermi level the density of states, per eV and atom and averaged over about 0.1 eV, is highest (2.70) at −1.10 eV. It stays above half of that from −2.43 to −0.63 eV, which reaches beyond those 1.5 eV. Within 1.5 eV of the Fermi level it is lowest (0.48) at −0.05 eV."]}, "run_times": {"this_property": ["Our DFT code, r²SCAN single point with density of states, 2 runs (19 atoms, 5×5×5 k-mesh, 9×9×9 k-mesh for the density of states, spin-polarised): 77 to 97 s each on 16 vCPUs (Intel Xeon).", "Of these, the runs added for the analysis of the shells (methods run: r²SCAN) used 26 vCPU-minutes.", "Of these, the runs added for the analysis of the Fermi level (methods run: r²SCAN) used 21 vCPU-minutes.", "A calculation may also rest on runs that weren't added for it."]}}